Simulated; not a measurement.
{"formula": "ZrAs2O7", "space_group": "C2/c", "property": "Seebeck coefficient against doping and temperature", "of": {"carriers": "electrons"}, "method": {"name": "Boltzmann equation at a constant relaxation time, on r²SCAN's bands with spin–orbit coupling", "program": "The DFT code and BoltzTraP2 26.3.1", "known_error": "In our only tests with gaps over 1 eV in r²SCAN, on three oxides and TiCoSb, whose gaps reach 2.2 eV, it fell short of all 14 measured coefficients, typically by a third. Our checks add no k-points between the lines that a note describes, so a value can occasionally be off by several times what they show, above all where many bands cross near an edge, as in a supercell."}, "notes": ["Each mass is that of one parabolic band with as many electrons and the same conductivity or Seebeck coefficient.", "The values without an axis are for grains of all orientations side by side. In so low a symmetry the axes are the conductivity's principal ones, which are found anew at each doping and temperature.", "While one sign of carrier conducts, the coefficient depends on how the relaxation time changes with energy, and not on its length. The second set of values has scattering in proportion to the density of states, which in doped crystals missed measurements by more, nearly always falling short, and sometimes had the wrong sign.", "The highest power factor is sought among the dopings of 10¹⁷ to 10²¹ per cm³ that give the coefficient the carriers' own sign, and leave the Fermi level within 0.5 eV of the gap.", "Doping only moves the Fermi level in the static crystal's bands, which is crude at 10²¹ per cm³. Phonon drag and polarons are left out, and whether the crystal can be so doped or so heated isn't calculated.", "The remaining notes are on the crystal's structure and ground state.", "The gap in r²SCAN is typically 20 to 30% too narrow, by our tests."], "values": {"net_doping_per_cm3": [1e+18, 1e+19, 1e+20, 1e+21], "seebeck_coefficient_microvolt_per_K": {"300 K": [-555, -360, -185, -60], "600 K": [-664, -466, -273, -103], "900 K": [-715, -516, -320, -134]}, "seebeck_coefficient_with_scattering_by_density_of_states_microvolt_per_K": {"300 K": [-454, -261, -108, -17], "600 K": [-576, -379, -193, -48], "900 K": [-640, -442, -249, -78]}, "seebeck_coefficient_by_axis_microvolt_per_K": {"best conducting": {"300 K": [-553, -359, -185, -65], "600 K": [-668, -471, -278, -115], "900 K": [-724, -525, -329, -146]}, "second": {"300 K": [-559, -364, -188, -56], "600 K": [-664, -466, -272, -94], "900 K": [-710, -511, -314, -125]}, "third": {"300 K": [-553, -358, -183, -54], "600 K": [-655, -457, -264, -86], "900 K": [-699, -500, -303, -112]}}, "conductivity_over_relaxation_time_1e18_per_ohm_m_s": {"300 K": [0.032, 0.32, 3.1, 25], "600 K": [0.027, 0.27, 2.7, 22], "900 K": [0.022, 0.22, 2.2, 18]}, "conductivity_over_relaxation_time_by_axis_1e18_per_ohm_m_s": {"best conducting": {"300 K": [0.047, 0.46, 4.5, 37], "600 K": [0.04, 0.4, 3.9, 33], "900 K": [0.034, 0.34, 3.3, 29]}, "second": {"300 K": [0.029, 0.29, 2.9, 24], "600 K": [0.026, 0.26, 2.5, 20], "900 K": [0.021, 0.21, 2.0, 16]}, "third": {"300 K": [0.02, 0.2, 1.9, 15], "600 K": [0.016, 0.16, 1.6, 12], "900 K": [0.013, 0.13, 1.2, 9.4]}}, "fermi_level_above_the_conduction_band_bottom_eV": {"300 K": [-0.09, -0.03, 0.04, 0.18], "600 K": [-0.25, -0.13, -0.01, 0.16], "900 K": [-0.45, -0.27, -0.09, 0.13]}, "conductivity_mass_in_electron_masses": {"300 K": [0.88, 0.89, 0.91, 1.1], "600 K": [1.0, 1.0, 1.1, 1.3], "900 K": [1.3, 1.3, 1.3, 1.5]}, "seebeck_mass_in_electron_masses": {"300 K": [1.6, 1.6, 1.8, 2.0], "600 K": [1.9, 1.9, 1.9, 1.9], "900 K": [1.8, 1.8, 1.8, 1.7]}, "highest_power_factor_over_relaxation_time_1e10_W_per_m_K2_s": {"300 K": 12, "600 K": 28, "900 K": 36}, "doping_at_that_power_factor_per_cm3": {"300 K": 3e+20, "600 K": 4e+20, "900 K": 6e+20}, "seebeck_coefficient_at_that_power_factor_microvolt_per_K": {"300 K": -117, "600 K": -159, "900 K": -178}, "gap_of_these_bands_eV": 4.74}, "structure": {"cell": {"a": 7.156, "b": 8.314, "c": 9.847, "beta": 103.07}, "sites": [["Zr", "4a", 0, 0, 0], ["As", "8f", 0.1892, 0.3633, 0.2017], ["O", "4e", 0, 0.4651, 0.25], ["O", "8f", 0.1042, 0.1884, 0.1319], ["O", "8f", 0.1446, 0.1599, 0.6508], ["O", "8f", 0.2411, 0.0184, 0.9135]], "relaxed_in": "r²SCAN", "starting_structure": "a guess, made by putting other elements into another crystal's structure, and relaxing or resizing it with learned potentials"}, "ground_state": {"method": "r²SCAN", "program": "dft", "energy_above_hull_meV_per_atom": 0, "magnetic_order": "none"}, "notes_on_the_results": {"notes": ["The bands have a gap of 4.74 eV, against a gap of 4.74 eV without spin–orbit coupling.", "Within 0.3 eV of their bottom, the conduction bands have minima at the zone-boundary point k = (0, 1, 0) (one valley), at the zone-boundary point k = (0.5, 0.5, 0) (2 valleys, 0.04 eV higher) and at Γ (one valley, 0.11 eV higher). Here k is in the reciprocal axes of the conventional cell. Valleys with a barrier of under 15 meV between them count as one. Where two bands cross, the interpolation can make the crossing look like a valley.", "The sums count the calculated bands' states within 1.2 eV of the band edges, with BoltzTraP2's limit on the Fermi function's argument (fd._FD_XMAX) set to 60. For the second set, our script finds the mean squared velocity at each energy in bins of 0.005 meV, on up to eight randomly shifted k-meshes.", "BoltzTraP2 interpolated the bands from 610 k-points that symmetry leaves distinct, and misses further points near the edges by about 1 meV. The crystal's lattice planes lie up to 9.6 Å apart, so each k-point near a band edge was put on a line of 12 across the zone, at right angles to those planes. As a check, the sums were repeated with lines of half as many, and with a Fourier series that is smoother from one line to the next, each time with other random shifts. That changes the given tables of Seebeck coefficients and conductivities by 3% or less, with a coefficient's size taken as at least 86 μV/K and at most 500."]}, "run_times": {"this_property": ["r²SCAN+SOC single point with band energies, 3 runs (20 atoms, 45 k-points): from 7 s (bands at 5 k-points) to 1.8 min (bands at 184 k-points) on 16 vCPUs, summing to 2.9 min.", "r²SCAN+SOC single point with band energies, 2 runs (20 atoms, 45 k-points): 77 s (bands at 210 k-points) and 2.5 min (bands at 209 k-points) on 16 vCPUs (Intel Xeon).", "BoltzTraP2, band interpolation and Boltzmann transport, 3 runs (20 atoms, 22 bands): from 44 s (319 irreducible k-points) to 53 s (610 irreducible k-points) on 4 vCPUs (Intel Xeon), summing to 2.5 min.", "BoltzTraP2, band interpolation and search for valleys (20 atoms, 22 bands, 197 irreducible k-points): 2 s on 4 vCPUs (AMD EPYC).", "Together these used 1.9 vCPU-hours."]}}